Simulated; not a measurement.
{"material": "amorphous Ta₈₈Zr₁₂ oxide", "family": "optical oxide films and glasses", "design": {"base": "Ta", "second": "Zr", "second_percent": 12, "third": null, "third_percent": 0, "fourth": null, "fourth_percent": 0}, "nominal_atomic_percent": {"O": 70.93, "Ta": 25.58, "Zr": 3.49}, "method": "One cell of this glass, which learned potentials quenched from the melt and DFT then relaxed. One cell's values scatter about the glass's. Springs kept the hot anions from pairing. So fast a quench leaves more disorder than a real glass has, and the composition may really crystallise or unmix. VASP then calculated the cells in r²SCAN+rVV10 at one k-point, without spin. A cell counts as relaxed if no force is over 0.15 eV/Å. A learned potential proposes how the ions follow a strain or a field, and directions in which it slides are pinned. That can leave one cell's modulus a fifth too high. The moduli are Voigt's averages, an upper bound. Neighbours are counted within 1.32 times the cation's usual distance to its three nearest anions, and their means are over the cations. The mean bond length averages each kind of bond's median. The formation energy is from the elements' crystals and molecules, whose runs had their own cutoff and k-meshes, with no correction. The electrons' responses are plain r²SCAN's. The spectrum is of independent electrons on a finer mesh, with the empty bands raised by HSE06's shift. Tauc's line is fitted where α is 30,000 to 200,000 per cm, and no gap is given where it ends well below the cells' lowest transitions. The index is at 633 nm, from ε∞ in a finite field, with that spectrum's dispersion.", "check_against_measurements": {"summary": "Against measurements on dense films and bulk glasses of oxides and oxynitrides, this method's mean error, and its root-mean-square error in a change, were: density 1% low and 5% (45 cases); Young's modulus 18% low and 21% (29 cases); index 1% high and 3% (34 cases); dielectric constant κ 3% low and 37% (76 cases); Tauc gap 13% low and 23% (31 cases, and 1 with no value). Over amorphous materials of all sorts, they were 1% high and 2% for 50 bond lengths, and 1% high and 13% for 53 coordination numbers. No formation energy or thermal conductivity was compared.", "properties": {"density": {"bar": "met", "least_change_taken_as_resolved": "12%"}, "Young's modulus": {"bar": "missed, with an error in a change of 21% (23% among films), against a bar of 11% and 64% for predicting no change", "least_change_taken_as_resolved": "26%"}, "refractive index": {"bar": "missed, with an error in a change of 4.1% among films, against a bar of 3.5% and 19% for predicting no change", "least_change_taken_as_resolved": "7%"}, "dielectric constant κ": {"bar": "missed, with an error in a change of 37% (45% among films), against a bar of 15% and 90% for predicting no change", "least_change_taken_as_resolved": "57%"}, "Tauc gap": {"bar": "missed, with an error in a change of 23%, against a bar of 9% and 39% for predicting no change", "least_change_taken_as_resolved": "26%"}, "mean bond length": {"bar": "missed, with an error in a change of 2.7% among films, against a bar of 2% and 22% for predicting no change", "least_change_taken_as_resolved": "4%"}, "mean coordination number": {"bar": "missed, with an error in a change of 13% (15% among films), against a bar of 10% and 69% for predicting no change", "least_change_taken_as_resolved": "17%"}}}, "atoms_in_the_cell": {"O": 71, "Ta": 26, "Zr": 3}, "density_g_per_cm3": 7.125, "youngs_modulus_gpa": 78.624, "mean_coordination": 5.517, "mean_bond_length_angstrom": 1.96, "formation_energy_ev_per_atom": -3.076, "static_dielectric_constant": 18.823, "refractive_index": 2.091, "tauc_gap_ev": 4.609, "bulk_modulus_gpa": 51.361, "shear_modulus_gpa": 31.579, "electronic_dielectric_constant": 4.193, "hse06_gap_between_levels_at_gamma_ev": 4.584, "failures": [], "structure_from_the_learned_potential": {"cubic_cell_side_angstrom": 11.289, "positions_angstrom": {"O": [[1.528, 1.86, 7.009], [8.572, 7.743, 2.399], [7.474, 5.784, 4.173], [4.583, 1.881, 6.339], [8.538, 2.283, 2.618], [10.29, 9.025, 10.219], [4.069, 4.093, 8.264], [2.471, 0.51, 0.184], [9.676, 6.921, 0.1], [0.372, 8.925, 3.663], [11.09, 6.357, 4.613], [0.382, 10.821, 1.433], [10.598, 11.185, 4.674], [3.966, 6.876, 6.287], [1.545, 10.579, 9.022], [6.441, 8.09, 5.648], [0.859, 8.8, 6.424], [2.806, 2.3, 2.303], [9.703, 9.909, 7.038], [3.713, 5.134, 1.319], [0.238, 7.643, 1.709], [6.422, 5.285, 8.779], [7.906, 0.526, 4.79], [3.41, 1.496, 8.828], [4.035, 9.368, 4.791], [4.579, 10.065, 9.781], [0.811, 7.547, 9.081], [8.625, 10.659, 2.412], [0.897, 2.658, 0.366], [6.905, 9.253, 0.193], [3.283, 6.546, 8.699], [2.836, 4.085, 5.833], [4.998, 11.059, 1.515], [4.656, 7.601, 11.001], [7.317, 9.458, 8.95], [0.535, 3.981, 3.573], [5.675, 2.884, 1.182], [2.415, 10.998, 2.849], [7.112, 1.337, 7.519], [2.505, 5.848, 4.004], [7.31, 7.006, 10.288], [9.257, 3.795, 4.502], [9.042, 7.486, 8.253], [5.095, 0.582, 4.186], [7.573, 4.878, 0.895], [9.383, 8.344, 4.685], [6.162, 9.554, 3.093], [0.97, 3.84, 8.962], [3.321, 9.067, 7.497], [5.548, 7.744, 8.186], [1.6, 8.751, 0.163], [8.388, 5.0, 7.057], [10.345, 2.418, 9.408], [9.82, 3.504, 0.776], [5.704, 10.611, 6.581], [5.65, 5.07, 6.161], [4.8, 4.021, 3.738], [9.666, 1.953, 7.096], [7.764, 2.736, 9.953], [0.573, 5.627, 11.038], [6.286, 7.125, 1.73], [9.074, 11.289, 9.354], [1.418, 6.221, 6.631], [7.379, 0.814, 0.564], [10.977, 1.708, 2.696], [4.941, 6.821, 3.692], [3.267, 8.701, 2.253], [9.911, 5.543, 2.482], [11.247, 4.055, 6.347], [9.576, 4.91, 9.633], [6.784, 2.829, 5.22]], "Ta": [[10.716, 9.462, 5.483], [1.336, 1.259, 1.567], [4.276, 10.51, 3.258], [10.148, 3.674, 2.789], [4.219, 3.513, 2.073], [0.033, 2.759, 7.647], [6.301, 1.039, 5.805], [4.851, 5.797, 7.877], [11.162, 3.946, 10.573], [0.155, 7.584, 10.874], [5.793, 8.637, 9.884], [4.904, 8.943, 6.413], [7.7, 4.434, 5.393], [2.984, 11.214, 9.763], [3.3, 2.691, 7.3], [10.33, 7.312, 3.206], [1.398, 9.344, 2.008], [6.836, 10.578, 1.438], [2.039, 7.623, 7.674], [1.106, 5.053, 5.143], [8.598, 1.627, 8.686], [8.274, 5.877, 8.779], [9.268, 0.676, 3.505], [4.176, 5.545, 4.836], [9.153, 9.406, 8.777], [7.951, 6.652, 0.77]], "Zr": [[4.301, 7.062, 1.569], [7.708, 2.824, 0.652], [6.911, 7.719, 3.778]]}}, "structure_relaxed_by_dft": {"cubic_cell_side_angstrom": 11.253, "positions_angstrom": {"O": [[1.513, 1.796, 6.887], [8.553, 7.799, 2.363], [7.48, 5.792, 4.154], [4.554, 1.922, 6.369], [8.514, 2.286, 2.555], [10.247, 8.997, 10.239], [4.046, 4.073, 8.294], [2.452, 0.462, 0.179], [9.666, 6.857, 0.086], [0.359, 8.887, 3.655], [10.997, 6.336, 4.603], [0.353, 10.77, 1.448], [10.58, 11.188, 4.67], [3.922, 6.869, 6.301], [1.477, 10.496, 9.0], [6.443, 8.067, 5.673], [0.875, 8.813, 6.39], [2.789, 2.287, 2.326], [9.673, 9.89, 7.022], [3.718, 5.101, 1.322], [0.247, 7.607, 1.697], [6.403, 5.268, 8.779], [7.853, 0.553, 4.771], [3.345, 1.442, 8.802], [4.023, 9.359, 4.806], [4.565, 9.992, 9.798], [0.761, 7.542, 9.019], [8.616, 10.657, 2.411], [0.931, 2.63, 0.339], [6.905, 9.182, 0.23], [3.24, 6.542, 8.699], [2.812, 4.106, 5.827], [5.0, 11.054, 1.524], [4.667, 7.527, 11.006], [7.294, 9.42, 8.933], [0.538, 4.031, 3.5], [5.673, 2.832, 1.181], [2.395, 10.973, 2.836], [7.061, 1.327, 7.505], [2.49, 5.887, 4.003], [7.302, 6.979, 10.273], [9.221, 3.757, 4.454], [9.018, 7.453, 8.226], [5.045, 0.603, 4.195], [7.536, 4.838, 0.855], [9.313, 8.349, 4.665], [6.147, 9.538, 3.096], [1.06, 3.727, 8.863], [3.318, 9.077, 7.515], [5.53, 7.712, 8.178], [1.635, 8.7, 0.165], [8.373, 4.949, 7.046], [10.326, 2.398, 9.337], [9.825, 3.499, 0.728], [5.68, 10.595, 6.574], [5.644, 5.102, 6.164], [4.795, 4.021, 3.739], [9.615, 1.903, 7.026], [7.735, 2.777, 9.868], [0.617, 5.586, 10.947], [6.287, 7.07, 1.769], [9.041, 11.25, 9.341], [1.377, 6.233, 6.591], [7.386, 0.784, 0.493], [10.957, 1.73, 2.681], [4.938, 6.833, 3.722], [3.289, 8.7, 2.265], [9.779, 5.563, 2.443], [11.183, 4.036, 6.289], [9.615, 4.882, 9.573], [6.739, 2.845, 5.204]], "Ta": [[10.677, 9.461, 5.464], [1.339, 1.235, 1.571], [4.252, 10.471, 3.249], [10.113, 3.694, 2.728], [4.22, 3.477, 2.074], [0.033, 2.699, 7.55], [6.238, 1.055, 5.782], [4.822, 5.777, 7.892], [11.183, 3.892, 10.482], [0.165, 7.539, 10.833], [5.796, 8.579, 9.891], [4.902, 8.915, 6.427], [7.683, 4.428, 5.371], [2.946, 11.104, 9.724], [3.237, 2.691, 7.325], [10.275, 7.317, 3.193], [1.4, 9.304, 2.002], [6.836, 10.551, 1.433], [2.029, 7.626, 7.644], [1.087, 5.059, 5.117], [8.558, 1.613, 8.634], [8.268, 5.838, 8.766], [9.242, 0.718, 3.508], [4.163, 5.532, 4.838], [9.135, 9.371, 8.768], [7.946, 6.616, 0.795]], "Zr": [[4.295, 7.018, 1.61], [7.679, 2.806, 0.606], [6.928, 7.732, 3.799]]}}, "run_times": ["melt and quench on the learned potential PET-MAD-S 1.6 (with VASP's single points, to correct its pressure), 6 runs (100 to 103 atoms): 4,658 to 5,398 s each on 4 vCPUs (AMD EPYC, Intel Xeon).", "r²SCAN+rVV10 relaxation in VASP, 6 runs (100 to 103 atoms): 427 to 4,885 s each on 16 vCPUs (AMD EPYC, Intel Xeon).", "r²SCAN response to a field in VASP, 4 runs (100 to 103 atoms): 1,276 to 4,149 s each on 16 vCPUs (AMD EPYC, Intel Xeon).", "r²SCAN+rVV10 force constants in VASP, 4 runs (100 to 103 atoms): 489 to 752 s each on 16 vCPUs (AMD EPYC).", "r²SCAN+rVV10 elastic constants in VASP, 6 runs (100 to 103 atoms): 877 to 1,631 s each on 16 vCPUs (AMD EPYC, Intel Xeon).", "HSE06 levels in VASP, 4 runs (100 to 103 atoms): 223 to 385 s each on 16 vCPUs (AMD EPYC, Intel Xeon).", "r²SCAN optical spectrum in VASP, 4 runs (100 to 103 atoms): 526 to 1,095 s each on 16 vCPUs (AMD EPYC, Intel Xeon).", "r²SCAN response to a field in VASP (again, by damped steps, as the Born charges had missed their sum rule) (103 atoms): 3,042 s on 16 vCPUs (AMD EPYC)."]}